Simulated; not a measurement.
{"formula": "KNaTeO3·3H2O", "space_group": "P31c", "property": "Seebeck coefficient against doping and temperature", "of": {"carriers": "holes"}, "method": {"name": "Boltzmann equation at a constant relaxation time, on r²SCAN's bands with spin–orbit coupling", "program": "The DFT code and BoltzTraP2 26.3.1", "known_error": "In our only tests with gaps over 1 eV in r²SCAN, on three oxides and TiCoSb, whose gaps reach 2.2 eV, it fell short of all 14 measured coefficients, typically by a third. Our checks add no k-points between the lines that a note describes, so a value can occasionally be off by several times what they show, above all where many bands cross near an edge, as in a supercell."}, "notes": ["Each mass is that of one parabolic band with as many holes and the same conductivity or Seebeck coefficient.", "While one sign of carrier conducts, the coefficient depends on how the relaxation time changes with energy, and not on its length. The second set of values has scattering in proportion to the density of states, which in doped crystals missed measurements by more, nearly always falling short, and sometimes had the wrong sign.", "Doping only moves the Fermi level in the static crystal's bands, which is crude at 10²¹ per cm³. Phonon drag and polarons are left out, and whether the crystal can be so doped or so heated isn't calculated.", "The remaining notes are on the crystal's structure and ground state.", "The gap in r²SCAN is typically 20 to 30% too narrow, by our tests."], "caution": "Some of these results are doubtful; see the notes after them.", "structure": {"cell": {"a": 6.518, "c": 8.863}, "sites": [["K", "2b", "1/3", "2/3", 0], ["Na", "2b", "1/3", "2/3", 0.4283], ["H", "6c", 0.0232, 0.4319, 0.707], ["H", "6c", 0.0565, 0.6829, 0.6971], ["Te", "2a", 0, 0, 0.4694], ["O", "6c", 0.0049, 0.5491, 0.2648], ["O", "6c", 0.0937, 0.2888, 0.5657]], "relaxed_in": "r²SCAN", "starting_structure": "a measured one from the Crystallography Open Database"}, "values": {"net_doping_per_cm3": [1e+18, 1e+19, 1e+20, 1e+21], "seebeck_coefficient_microvolt_per_K": {"300 K": [747, 548, 350, 147], "600 K": [782, 584, 385, 181], "900 K": [798, 600, 400, 196]}, "seebeck_coefficient_with_scattering_by_density_of_states_microvolt_per_K": {"300 K": [775, 577, 379, 183], "600 K": [818, 620, 421, 216], "900 K": [830, 631, 432, 226]}, "seebeck_coefficient_by_axis_microvolt_per_K": {"a": {"300 K": [707, 508, 310, 107], "600 K": [750, 551, 353, 152], "900 K": [778, 580, 381, null]}, "c": {"300 K": [750, 552, 353, 150], "600 K": [784, 586, 387, 183], "900 K": [799, 601, 402, 197]}}, "conductivity_over_relaxation_time_1e18_per_ohm_m_s": {"300 K": [0.0068, 0.068, 0.68, 6.6], "600 K": [0.0064, 0.064, 0.64, 6.3], "900 K": [0.0061, 0.061, 0.61, 6.0]}, "conductivity_over_relaxation_time_by_axis_1e18_per_ohm_m_s": {"a": {"300 K": [0.00087, 0.0087, 0.085, 0.68], "600 K": [0.00061, 0.0061, 0.06, 0.53], "900 K": [0.00051, 0.0051, 0.051, null]}, "c": {"300 K": [0.019, 0.19, 1.9, 18], "600 K": [0.018, 0.18, 1.8, 18], "900 K": [0.017, 0.17, 1.7, 17]}}, "fermi_level_below_the_valence_band_top_eV": {"300 K": [-0.17, -0.11, -0.05, 0.02], "600 K": [-0.38, -0.26, -0.14, 0.0], "900 K": [-0.59, -0.41, -0.23, -0.03]}, "conductivity_mass_in_electron_masses": {"300 K": [4.2, 4.2, 4.2, 4.3], "600 K": [4.4, 4.4, 4.4, 4.5], "900 K": [4.6, 4.6, 4.6, 4.7]}, "seebeck_mass_in_electron_masses": {"300 K": [7.1, 7.1, 7.0, 5.9], "600 K": [4.7, 4.7, 4.6, 4.1], "900 K": [3.5, 3.5, 3.5, 3.1]}, "highest_power_factor_over_relaxation_time_1e10_W_per_m_K2_s": {"300 K": 15, "600 K": 21, "900 K": 23}, "doping_at_that_power_factor_per_cm3": {"300 K": 7e+20, "600 K": 9e+20, "900 K": 1e+21}, "seebeck_coefficient_at_that_power_factor_microvolt_per_K": {"300 K": 182, "600 K": 188, "900 K": 196}, "gap_of_these_bands_eV": 4.53}, "ground_state": {"method": "r²SCAN", "program": "dft", "energy_above_hull_meV_per_atom": 0, "magnetic_order": "none"}, "notes_on_the_results": {"notes": ["The bands have a gap of 4.53 eV, against a gap of 4.57 eV without spin–orbit coupling.", "Within 0.3 eV of their top, the valence bands have maxima at a point near k = (0.67, −0.33, 0.08) (2 valleys) and at L (3 valleys, in one spin–orbit branch, 0.30 eV lower). Here k is in the reciprocal axes of the conventional cell. Valleys with a barrier of under 15 meV between them count as one. Where the coupling parts the spins, a valley that is named for a point may lie beside it. Where two bands cross, the interpolation can make the crossing look like a valley.", "The sums count the calculated bands' states within 1.2 eV of the band edges, with BoltzTraP2's limit on the Fermi function's argument (fd._FD_XMAX) set to 60. For the second set, our script finds the mean squared velocity at each energy in bins of 0.005 meV, on up to eight randomly shifted k-meshes.", "BoltzTraP2 interpolated the bands from 534 k-points that symmetry leaves distinct, and misses further points near the edges by about 1 meV. The crystal's lattice planes lie up to 8.9 Å apart, so each k-point near a band edge was put on a line of 16 across the zone, at right angles to those planes. As a check, the sums were repeated with lines of half as many, and with a Fourier series that is smoother from one line to the next, each time with other random shifts. That changes the given tables of Seebeck coefficients and conductivities by 5% or less, with a coefficient's size taken as at least 86 μV/K and at most 500. Any that it changes by over 5%, or doesn't give, is null, as is an axis's coefficient wherever its conductivity is. So is any mass or power factor that rests on one, or itself changes by over 10%, or whose best doping isn't settled.", "The values without an axis are for grains of all orientations side by side. It can conduct under 5% as well in the plane of a and b as it does at best, so the coefficient there is of little use.", "The highest power factor is sought among the dopings of 10¹⁷ to 10²¹ per cm³ that give the coefficient the carriers' own sign, and leave the Fermi level within 0.5 eV of the gap. At 900 K it is still rising at one of those limits."]}, "run_times": {"this_property": ["r²SCAN+SOC single point with band energies, 2 runs (30 atoms, 24 k-points): 26 s (bands at 24 k-points) and 42 s (bands at 78 k-points) on 16 vCPUs (AMD EPYC).", "r²SCAN+SOC single point with band energies, 2 runs (30 atoms, 24 k-points, bands at 233 k-points): 3.3 to 5.9 min each on 16 vCPUs (Intel Xeon).", "BoltzTraP2, band interpolation and Boltzmann transport, 3 runs (30 atoms, 28 bands): from 38 s (534 irreducible k-points) to 44 s (270 irreducible k-points) on 4 vCPUs (AMD EPYC), summing to 2.0 min.", "BoltzTraP2, band interpolation and search for valleys (30 atoms, 28 bands, 74 irreducible k-points): 2 s on 4 vCPUs (Intel Xeon).", "Together these used 2.9 vCPU-hours."]}}